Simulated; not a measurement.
{"material": "amorphous Si₉₀Y₁₀ oxide", "nominal_atomic_percent": {"O": 66.1, "Si": 30.51, "Y": 3.39}, "how_its_cells_were_made": "The learned potential PET-MAD-S 1.6 cooled 6 melts of about 100 atoms (starting temperature 3900 to 4500 K) at 85 to 99 K/ps, with its pressure corrected to DFT's, to 45% of their starting temperature, and then to 300 K in a few ps. VASP, in r²SCAN+rVV10 without spin, then relaxed each glass's atoms and volume at 0 K. Springs kept the hot anions from pairing. So fast a quench leaves more disorder than a real glass has, and the composition may really crystallise or unmix.", "cell": "Number 5 of 6. One cell's values scatter about the glass's.", "atoms_in_the_cell": {"O": 68, "Si": 31, "Y": 4}, "structure": {"method": "A learned potential's quench, last relaxed in r²SCAN+rVV10 by our DFT code.", "cubic_cell_side_angstrom": 11.718, "positions_angstrom": {"O": [[4.16, 8.82, 1.09], [8.52, 2.96, 9.76], [7.07, 7.49, 8.42], [0.02, 6.88, 1.2], [1.61, 1.64, 9.34], [10.5, 1.92, 11.1], [11.12, 11.63, 9.54], [4.16, 0.65, 9.88], [10.93, 2.7, 8.63], [1.92, 6.03, 5.79], [2.25, 8.03, 8.57], [0.16, 6.64, 9.81], [2.93, 9.33, 5.83], [9.39, 10.04, 8.23], [5.31, 0.59, 5.67], [2.13, 10.6, 1.33], [3.86, 5.23, 7.64], [9.25, 11.15, 11.39], [4.15, 7.72, 4.31], [2.15, 1.47, 4.33], [8.23, 6.1, 4.44], [11.07, 8.59, 5.17], [9.19, 7.58, 6.74], [7.72, 5.45, 6.97], [6.61, 1.32, 10.63], [0.05, 7.5, 7.37], [2.15, 1.98, 1.36], [5.5, 10.75, 11.51], [3.6, 10.1, 3.34], [3.41, 9.53, 10.4], [0.64, 10.88, 4.51], [7.29, 11.21, 4.15], [3.75, 2.65, 8.21], [4.63, 1.29, 0.68], [9.16, 6.97, 2.17], [2.42, 5.73, 1.58], [9.71, 6.88, 11.33], [3.28, 2.91, 10.81], [8.28, 0.54, 8.8], [11.59, 10.54, 6.97], [9.37, 6.16, 8.9], [0.77, 3.8, 4.92], [8.53, 8.82, 3.9], [7.37, 10.89, 6.69], [5.49, 9.72, 5.23], [2.89, 3.93, 3.5], [5.81, 6.22, 5.29], [5.7, 8.3, 10.62], [4.19, 3.78, 1.27], [1.44, 3.86, 7.92], [6.53, 2.38, 8.14], [10.54, 4.49, 10.54], [10.95, 5.91, 5.56], [2.7, 10.69, 8.09], [11.28, 11.56, 0.77], [6.8, 3.8, 5.17], [3.22, 3.3, 5.93], [4.67, 8.69, 8.23], [0.88, 1.47, 6.86], [1.97, 8.18, 2.43], [9.22, 10.95, 2.43], [10.3, 9.04, 1.02], [0.69, 6.08, 3.5], [4.74, 5.65, 2.88], [6.86, 10.02, 9.04], [9.76, 10.85, 5.0], [11.71, 9.21, 9.3], [6.57, 7.45, 3.0]], "Si": [[8.16, 7.33, 3.38], [7.43, 1.84, 9.32], [9.93, 10.58, 1.05], [5.26, 0.57, 11.1], [0.68, 5.44, 4.97], [5.36, 6.76, 3.81], [10.58, 0.34, 11.0], [0.63, 7.81, 8.81], [3.19, 1.9, 9.57], [7.2, 5.3, 5.44], [3.49, 2.46, 0.65], [4.7, 9.35, 11.38], [10.39, 6.04, 10.14], [2.2, 3.04, 4.64], [11.19, 10.2, 5.37], [4.03, 9.32, 4.68], [10.11, 3.04, 9.97], [1.29, 6.73, 2.18], [2.98, 3.93, 7.46], [8.34, 6.68, 7.79], [2.93, 9.41, 1.99], [6.11, 8.59, 9.08], [6.33, 11.1, 5.46], [7.97, 10.82, 8.18], [10.95, 10.39, 8.49], [3.22, 9.4, 8.81], [10.23, 7.42, 1.04], [8.67, 10.43, 3.87], [3.52, 4.78, 2.3], [0.73, 2.37, 8.15], [10.7, 7.37, 6.18]], "Y": [[2.05, 11.56, 6.18], [5.51, 2.6, 6.38], [3.48, 7.08, 6.63], [1.3, 0.42, 2.47]]}}, "density": {"method": "The volume that VASP's r²SCAN+rVV10 gave after the learned potential's quench.", "known_error": "It was 4% from the measured density (root mean square) in 45 oxide glasses and dense films.", "caution": "Some of these results are doubtful; see the notes after them.", "g_per_cm3": 2.39, "notes_on_the_results": {"caution": ["In this cell, 9.1% of the volume lies over 2.2 Å from any atom, where another cell of this glass has 2%. Such holes can put the density, the conductivity and the dielectric constants far under a dense film's."]}}, "thermal_conductivity": {"method": "Calculated by the harmonic theory of Allen and Feldman, in r²SCAN+rVV10 without spin, by our plane-wave PAW DFT code. That relaxed the cell's atoms again at its volume, to 0.003 eV/Å, and found its force constants by perturbation theory, at 500 eV and Γ. They were interpolated to 4×4×4 wavevectors, with the long-ranged forces of the Born charges. A mode's diffusivity sums its couplings to the others by the heat flux, and we gave that sum's delta function a Gaussian's standard deviation of 1.4 meV, which is four spacings of the lower half of the modes. The modes have Bose–Einstein statistics, and the structure is frozen at every temperature. Anharmonicity, the long free paths of sound waves, any electrons' heat and a film's interfaces are left out.", "known_error": "It usually reads low, and it failed its check on films. For about 55 bulk oxide glasses at room temperature, it gave a median 0.8 of the measured value, and 0.65 to 1.1 for eight in ten. About a quarter of those were measured as diffusivities, which we multiplied by our own heat capacities. For 19 oxide and nitride films the median was 0.8 too, but that range was 0.5 to 1.6, and it predicted the changes between one laboratory's films no better than assuming none. In–Zn and In–Ga–Zn oxides read 0.45 to 0.75, and no oxide of Hf or Zr could be checked. Other temperatures are nearly unchecked, and the cold values can be much lower still, as Si₃N₄'s was at 100 K.", "at_300_k_w_per_m_k": 0.724, "along_x_y_and_z_at_300_k_w_per_m_k": [0.7, 0.671, 0.801], "by_temperature_w_per_m_k": {"100 K": 0.375, "150 K": 0.51, "200 K": 0.604, "250 K": 0.672, "300 K": 0.724, "400 K": 0.796, "500 K": 0.841, "600 K": 0.871}}, "dielectric_response": {"method": "Perturbation theory in r²SCAN+rVV10 by our DFT code, on a shifted 2×2×2 mesh, with the ions' part from the harmonic modes at Γ. One soft mode can dominate that part in a cell.", "known_error": "These weren't themselves checked against measurements. In 356 oxide cells both constants were a median 2% above those of a method in VASP, whose static constant erred by about 25% against measured oxides. That one was 1.6 to 1.8 times too high for five of nine films with much La or Zr, and only 0.4 to 0.6 of the four highest measured constants, those of Nb₂O₅, SrTa₂O₆, LaLuO₃ and a bismuth borate.", "electronic_dielectric_constant": 2.22, "static_dielectric_constant": 4.57, "mean_born_charges_e": {"O": -1.65, "Si": 3.17, "Y": 3.44}}, "run_times": ["r²SCAN+rVV10 relaxation, perturbation theory with a field and Allen–Feldman sums in our DFT code (103 atoms): 820 s on 16 vCPUs (AMD EPYC)."]}